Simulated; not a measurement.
{"formula": "VPd6Ag", "space_group": "P4/mmm", "property": "magnetic moments under pressure", "method": {"name": "r²SCAN, from cells of slightly less and more volume with the shape and atoms relaxed, at 0 K", "program": "dft", "known_error": "In our tests of r²SCAN on three strongly magnetic metals, the net moment's fall with pressure was within 12% of the measured one in two of them, but three times too small in YFe₂, and in 29 crystals whose d ln m/d ln V was 1 or more, another meta-GGA found no magnetic order in half, and typically differed by a factor of two in the rest."}, "notes": ["The remaining notes are on the crystal's structure and ground state.", "r²SCAN can give a metal moments that are too large, or that the real one lacks, and can choose the wrong order."], "structure": {"cell": {"a": 3.903, "c": 7.853}, "sites": [["V", "1a", 0, 0, 0], ["Pd", "1c", 0.5, 0.5, 0], ["Pd", "1d", 0.5, 0.5, 0.5], ["Pd", "4i", 0, 0.5, 0.2381], ["Ag", "1b", 0, 0, 0.5]], "relaxed_in": "r²SCAN", "starting_structure": "a calculated one from the Alexandria database"}, "values": {"log_moment_slope_with_log_volume": 2.62, "hydrostatic_bulk_modulus_GPa": 170}, "ground_state": {"method": "r²SCAN", "program": "dft", "energy_above_hull_meV_per_atom": 7, "magnetic_order": "antiferromagnetic"}, "notes_on_the_results": {"notes": ["With 2% less and more volume (steps of 0.02 in ln V), and the shape and atoms relaxed, in the same magnetic order, the pressure changes by +3.60 and −3.22 GPa, which is a bulk modulus of 170 GPa. Each 1% of volume changes a by 0.32% and c by 0.35%.", "The integral of the spin density's size, which is 0.24 μB per atom, changes by −5.32% when squeezed and by +5.16% when stretched, so d ln m/d ln V is 2.62."]}, "run_times": {"this_property": ["r²SCAN relaxation in a fixed cell, 7 runs (16 atoms, 392 k-points, spin-polarised): from 26 s (1 step) to 52 s (3 steps) on 16 vCPUs (AMD EPYC), summing to 4.0 min."]}}